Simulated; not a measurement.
{"formula": "BaIn2F8", "space_group": "C2/m", "property": "band gap under pressure", "method": {"name": "r²SCAN, from cells of slightly less and more volume with the shape and atoms relaxed, at 0 K", "program": "dft", "known_error": "In our tests of r²SCAN on nine mostly stiff crystals without moments, the gap's dE/d ln V was on average 1.0 eV from the measured one and its dE/dP 7 meV per GPa, though a soft crystal's error per GPa can be many times that."}, "notes": ["The remaining notes are on the crystal's structure and ground state.", "The gap of a halide in r²SCAN is typically 25 to 35% too narrow, by our tests."], "structure": {"cell": {"a": 6.734, "b": 10.263, "c": 4.159, "beta": 98.75}, "sites": [["Ba", "2a", 0, 0, 0], ["In", "4h", 0, 0.3256, 0.5], ["F", "4g", 0, 0.2648, 0], ["F", "4i", 0.3978, 0, 0.2272], ["F", "8j", 0.1882, 0.1415, 0.5608]], "relaxed_in": "r²SCAN", "starting_structure": "a calculated one, made by putting other elements into a structure from the Materials Project or the Crystallography Open Database and relaxing it with the learned potential PET-OMat"}, "values": {"gap_slope_with_pressure_meV_per_GPa": 61.0, "gap_slope_with_log_volume_eV": -6.34, "least_direct_gap_slope_with_log_volume_eV": -6.5, "hydrostatic_bulk_modulus_GPa": 104}, "ground_state": {"method": "r²SCAN", "program": "dft", "energy_above_hull_meV_per_atom": 0, "band_gap_eV": 4.73, "magnetic_order": "none"}, "notes_on_the_results": {"notes": ["With 2% less and more volume (steps of 0.02 in ln V), and the shape and atoms relaxed, the pressure changes by +2.17 and −1.98 GPa, which is a bulk modulus of 104 GPa. Each 1% of volume changes a by 0.27%, b by 0.34% and c by 0.35%, and the angles too.", "The r²SCAN gap changes by +128 meV when squeezed and by −125 meV when stretched, so dE/d ln V is −6.34 eV and dE/dP is 61.0 meV per GPa.", "The least direct gap changes by +131 meV when squeezed and by −129 meV when stretched, so its dE/d ln V is −6.50 eV and its dE/dP is 62.5 meV per GPa."]}, "run_times": {"this_property": ["r²SCAN relaxation in a fixed cell, 7 runs (11 atoms, 288 k-points): from 7 s (2 steps) to 15 s (4 steps) on 16 vCPUs (AMD EPYC), summing to 81 s.", "r²SCAN single point with band energies, 3 runs (11 atoms): from 13 s (80 k-points, bands at 66 k-points) to 13 s (72 k-points, bands at 65 k-points) on 4 vCPUs (AMD EPYC), summing to 39 s.", "Together these used 24 vCPU-minutes."]}}